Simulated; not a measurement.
{"formula": "Fe2Co2Ni3", "space_group": "C2/m", "property": "magnetic ground state among collinear orders", "method": {"name": "r²SCAN", "program": "dft", "known_error": "On metals of V to Ni other than oxides and halides in our tests, it told rightly whether a magnet has a net moment or is an antiferromagnet in 82 of 96, made strong magnets' net moments 14% too large on average, and gave moments to 13 of 22 that have no magnetic order. Its competing phases and elements may have used any of our builds. Put on one zero, their energies agreed within 0.13 meV per atom in nine of ten, but about one magnetic run in fifty ended in another state."}, "notes": ["The moments are spins alone, and a site's is that within a sphere whose radius is about 0.4 of its atom's shortest bond.", "A label such as Ni1 counts that element's sites, in the structure's order.", "Moments that are too large can reverse the polarisation's sign, as they do in iron.", "r²SCAN puts the magnetic metals Cr, Fe and Co too low in energy beside many of their compounds, so one that has been made can seem unstable, most of all where that element is among its competing phases.", "In our tests r²SCAN made most magnetic metals' net moments too large, a few by over half. A weak moment can be several times too large, and even a large one may not be real."], "caution": "Some of these results are doubtful; see the notes after them.", "values": {"magnetic_order": "ferromagnetic", "kind_of_order_is_decided_in_this_method": true, "net_moment_μB_per_formula_unit": 11.5, "magnetisation_T": 1.73, "site_moments_μB": {"Fe": 3.03, "Co": 1.97, "Ni1": 0.74, "Ni2": 0.72}, "spin_polarisation_at_fermi_level_percent": -68, "list_of_orders": [{"order": "parallel spins", "energy_meV_per_magnetic_atom": 0}, {"order": "spins opposed in none of the Co–Co pairs at 2.43 Å, none of the Co–Fe pairs at 2.45 Å, none at 2.48 Å and all of the Fe–Fe pairs at 3.69 Å", "energy_meV_per_magnetic_atom": 54}, {"order": "spins opposed in all of the Co–Co pairs at 2.43 Å, none of the Co–Fe pairs at 2.45 Å, none at 2.48 Å and none of the Fe–Fe pairs at 3.69 Å", "energy_meV_per_magnetic_atom": 95}, {"order": "Co opposed to Fe (spins opposed in none of the Co–Co pairs at 2.43 Å, all of the Co–Fe pairs at 2.45 Å, all at 2.48 Å and none of the Fe–Fe pairs at 3.69 Å) (1.4 μB on Co)", "energy_meV_per_magnetic_atom": 248}]}, "structure": {"cell": {"a": 8.5, "b": 3.115, "c": 5.924, "beta": 99.33}, "sites": [["Fe", "4i", 0.4302, 0, 0.2785], ["Co", "4i", 0.1436, 0, 0.4297], ["Ni", "2a", 0, 0, 0], ["Ni", "4i", 0.2843, 0, 0.8572]], "relaxed_in": "r²SCAN", "starting_structure": "a calculated one from the Alexandria database"}, "ground_state": {"method": "r²SCAN", "program": "dft", "energy_above_hull_meV_per_atom": 87}, "notes_on_the_results": {"notes": ["By their coarse meshes of k-points, the list's energies can be several meV off.", "The polarisation is averaged over about 0.1 eV, and is negative since it favours the minority spin.", "This is the lowest state found from 32 collinear starts. The list's distances and energies, per Fe or Co or Ni atom, are from rougher runs with fewer k-points, on the structure relaxed from parallel spins. One opposed order ends in a cell of another shape, which differs from this one by a strain of up to 10%, and lies 42 meV per Fe or Co or Ni atom above this state. That isn't a coupling of the spins. The list leaves out further states, from +111 up."]}}